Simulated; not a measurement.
{"material": "amorphous SiO₂/largely crystalline HfO₂ with an oxide layer of La, at 10.9×10¹⁴ cations/cm²", "family": "thinner and thicker dipole layers between amorphous silica and largely crystalline hafnia", "design": {"dopant": "La", "codopant": null, "share": 50, "cations": 12}, "added_cations_1e14_per_cm2": {"La": 10.88}, "method": "Learned potentials made this structure. NEP89 quenched the two films, and PET-MAD relaxed them, and then, with every mass set to 25 u, melted the middle of the stack at 5000 K, held it at 3200 K for 4.5 ps, cooled it to 1400 K in 9 ps and then to 100 K, and relaxed it. r²SCAN at 500 eV (PAW, Γ point, dipole correction) then relaxed it for up to 12 steps, towards 0.12 eV/Å. Atoms tagged 0 stayed where the potentials put them, and those tagged 2 moved as one body. The undoped stacks' and crystalline oxides' values were calculated beforehand in the DFT code, with the same PAW files. A threshold shift is the vacuum step of a blank, which is the same stack with a layer of HfO₂, less this stack's. The blank's layer has as many cations as this one. What HSE06 adds to the blank is taken from a blank with eight. No cell was tested for whether bonds still join the silica to the hafnia.", "check_against_measurements": "At this dose the method failed its check. With La, Al and Y, mean shifts from the blank were 0.37 V off, where predicting no shift gives 0.29, though the three came out in the measured order. From the stack with no layer, which wasn't the check's zero, they were 0.20 V off. The measured values were interpolated or scaled from other doses, and the other elements and quantities are unchecked at this one. Measured with La alone, in other stacks: −55 mV for each 10¹⁴/cm² (Suarez-Segovia et al., IEEE Electron Device Letters), and −0.35 V from a cap of unknown dose (Sato et al., VLSI Symposium 2008).", "limits": "There is no silicon channel, gate metal or fixed charge, and the layer was put at the interface by hand. The potentials have no explicit long-range electrostatics. PET-MAD's energies favour large dipoles more than r²SCAN's do, so it probably exaggerates differences between layers. The slab's free faces can set its gap. The melt's height is fixed by an assumed volume for each oxide, which the added thickness mostly repeats.", "note": "This is one small glass. Its step scatters from glass to glass by 0.6 to 1.2 V, depending on the layer, so only the mean of many is a prediction. A state's shares are as the DFT code divides it among the atoms, and another division would give other shares.", "zero_of_the_shifts": "The blank only adds HfO₂ to HfO₂, which should shift nothing, yet its vacuum step lies 0.41 ± 0.05 V from that of the stack with no layer, for an unknown cause. So the zero of these shifts is unsure by about that much, and those from the blank were mostly more negative than the measured ones.", "threshold_shift_of_all_cells_V": {"mean": -0.911, "standard_error": 0.063, "cells": 128, "mean_from_the_stack_with_no_layer": -0.501}, "r2SCAN": {"vacuum_step_hafnia_less_silica_eV": -1.465, "slab_gap_eV": 3.782, "highest_filled_state_shares": {"Si": 0.03, "O": 0.95, "Hf": 0.0, "La": 0.02}, "lowest_empty_state_shares": {"Si": 0.0, "O": 0.4, "Hf": 0.59, "La": 0.02}, "threshold_shift_V": -0.387, "largest_force_left_eV_per_angstrom": 0.057, "dopants": {"La": {"effective_coordination_number": 5.62, "oxygen_bond_angstrom": 2.442, "share_of_its_oxygens_on_Si": 0.37, "share_of_its_oxygens_on_Hf": 0.63}}, "Si_O_Si_bridges": 41, "oxygens_on_one_Si": 14, "O_O_bonds": 0}, "structure_from_the_learned_potentials": {"cell_angstrom": [10.5, 10.5, 31.0], "elements": "Si O O O O O O Si O Si O O Si O Si Si O O O O O O O Si O Si Si Si O Si O O Si O Si O O O Si Si O O O O O O Si Si O O O O O O Si Si O O O O O Si Si O O O O Si O Si O Si Hf O O Hf O O Hf Hf Hf O O Hf O O Hf O O O O O O Hf Hf O O Hf O O O O O O O O Hf O O Hf O O Hf Hf O O Hf O O O O O O Hf O Hf O O O Hf O O O Hf Hf Hf Hf O O O O O Hf Hf La O La O O O La O O O O La O La O O La O O La La O O La O La La O O La", "tags": "111010101010111010011001010101100011111010010110000111001101001101000001211112221112221121212212111211121112221221221211222121111212212121212222111111111111111111111111111111", "positions_angstrom": [[5.968, 10.462, 11.018], [2.053, 10.439, 11.724], [3.645, 6.309, 12.998], [4.388, 4.452, 6.113], [2.717, 5.01, 10.969], [7.135, 4.186, 6.046], [2.564, 2.406, 12.413], [8.097, 5.47, 6.421], [4.494, 0.481, 11.57], [2.338, 1.19, 5.857], [6.382, 1.061, 9.862], [5.652, 2.505, 7.49], [5.754, 7.413, 9.7], [7.056, 6.423, 9.95], [7.389, 5.873, 15.376], [0.326, 8.301, 8.482], [6.337, 5.37, 14.229], [5.387, 7.601, 8.09], [7.51, 8.94, 7.024], [10.099, 9.099, 12.083], [9.946, 2.278, 11.171], [2.685, 3.723, 7.825], [7.8, 0.941, 7.614], [9.991, 3.359, 10.012], [9.202, 10.196, 5.468], [5.289, 1.811, 15.406], [0.176, 9.542, 5.8], [4.109, 5.512, 11.677], [9.549, 5.746, 5.72], [2.968, 1.193, 11.397], [0.868, 6.931, 11.711], [5.148, 8.707, 5.828], [6.307, 1.23, 8.262], [0.181, 9.492, 7.414], [1.192, 5.311, 11.475], [2.354, 3.56, 14.812], [9.618, 8.055, 9.604], [4.589, 6.704, 10.62], [7.437, 5.021, 9.159], [5.132, 10.328, 6.085], [5.139, 3.11, 14.441], [1.743, 5.409, 5.885], [5.978, 4.854, 8.326], [0.088, 4.834, 10.427], [0.517, 6.892, 7.692], [3.06, 1.823, 9.864], [1.52, 3.081, 13.508], [0.481, 6.482, 6.118], [0.49, 7.967, 5.332], [2.345, 2.781, 5.399], [3.814, 0.568, 5.54], [5.763, 8.924, 10.377], [1.387, 8.579, 9.739], [8.301, 3.781, 9.838], [2.765, 4.144, 6.255], [6.256, 7.944, 6.76], [6.991, 10.326, 12.228], [8.326, 7.056, 14.731], [8.501, 5.274, 7.996], [6.659, 1.002, 15.045], [6.557, 0.323, 5.422], [7.849, 10.387, 6.353], [6.134, 3.94, 13.41], [6.96, 9.021, 19.951], [1.267, 0.123, 5.228], [0.65, 2.774, 8.987], [5.297, 0.058, 7.71], [2.272, 2.344, 8.57], [1.971, 1.234, 7.441], [5.749, 4.013, 6.936], [7.004, 6.656, 6.141], [0.168, 8.232, 10.876], [9.928, 2.244, 25.337], [9.967, 3.408, 21.363], [7.002, 3.802, 22.09], [10.361, 5.442, 21.728], [10.09, 7.524, 21.932], [3.53, 3.992, 25.764], [2.087, 7.491, 24.242], [4.678, 5.741, 25.33], [1.238, 2.419, 21.499], [2.703, 4.096, 17.448], [0.335, 2.143, 14.079], [9.926, 5.743, 25.346], [5.928, 5.742, 23.745], [5.97, 0.49, 25.711], [3.088, 0.468, 20.152], [9.309, 7.784, 18.778], [8.778, 7.494, 25.773], [3.774, 1.368, 18.456], [8.781, 0.5, 25.772], [1.751, 0.47, 22.112], [8.779, 3.992, 25.767], [4.676, 9.238, 25.336], [0.902, 9.079, 21.66], [0.677, 9.236, 23.76], [1.876, 9.316, 19.917], [5.739, 0.558, 18.299], [4.68, 9.74, 19.639], [0.721, 3.994, 25.71], [6.278, 5.502, 19.404], [5.973, 2.116, 20.046], [1.878, 4.306, 22.131], [3.205, 9.24, 23.948], [4.815, 7.248, 21.198], [8.542, 5.855, 20.756], [1.426, 5.412, 18.233], [8.457, 2.244, 23.948], [0.721, 0.493, 25.71], [7.343, 7.493, 24.239], [1.017, 4.563, 12.908], [3.529, 7.491, 25.763], [9.928, 9.242, 25.348], [6.427, 5.68, 21.435], [8.456, 9.245, 23.961], [3.202, 5.741, 23.947], [8.625, 8.088, 20.619], [0.684, 2.242, 23.755], [4.624, 4.521, 21.421], [7.115, 0.404, 22.082], [0.676, 5.746, 23.759], [3.208, 2.24, 23.954], [5.97, 3.998, 25.711], [5.134, 2.441, 21.824], [3.53, 0.489, 25.767], [3.124, 5.978, 21.217], [4.463, 0.443, 21.816], [1.9, 10.028, 16.791], [1.106, 5.883, 20.282], [7.344, 0.494, 24.244], [1.103, 1.455, 19.758], [8.455, 5.744, 23.958], [5.969, 7.488, 25.706], [5.728, 9.298, 21.544], [7.341, 3.994, 24.239], [3.479, 9.302, 15.764], [4.676, 2.241, 25.343], [7.163, 7.591, 22.118], [5.93, 2.248, 23.76], [5.687, 2.311, 16.965], [0.72, 7.493, 25.72], [5.931, 9.237, 23.754], [2.092, 3.991, 24.238], [2.093, 0.49, 24.24], [8.938, 1.179, 12.74], [6.655, 6.614, 16.657], [4.563, 3.753, 18.784], [3.256, 2.471, 20.868], [10.307, 4.341, 18.262], [8.16, 4.592, 16.052], [6.857, 9.18, 14.73], [7.735, 0.97, 18.36], [3.78, 7.512, 16.623], [9.706, 9.854, 20.723], [7.463, 3.108, 13.168], [8.476, 5.656, 18.236], [2.204, 7.538, 22.16], [5.145, 7.566, 18.445], [5.459, 9.626, 16.945], [3.918, 0.944, 15.457], [8.327, 1.664, 20.599], [9.061, 10.014, 14.704], [2.195, 8.353, 14.422], [10.355, 8.257, 14.292], [0.12, 9.928, 18.298], [3.391, 5.9, 19.23], [4.697, 9.075, 14.091], [1.908, 1.974, 16.55], [1.091, 6.441, 16.621], [8.44, 2.173, 16.249], [3.361, 8.648, 12.305], [10.258, 1.342, 17.097], [5.237, 4.398, 12.061], [2.886, 5.855, 15.196]]}, "structure_after_r2SCAN": {"cell_angstrom": [10.5, 10.5, 31.0], "elements": "Si O O O O O O Si O Si O O Si O Si Si O O O O O O O Si O Si Si Si O Si O O Si O Si O O O Si Si O O O O O O Si Si O O O O O O Si Si O O O O O Si Si O O O O Si O Si O Si Hf O O Hf O O Hf Hf Hf O O Hf O O Hf O O O O O O Hf Hf O O Hf O O O O O O O O Hf O O Hf O O Hf Hf O O Hf O O O O O O Hf O Hf O O O Hf O O O Hf Hf Hf Hf O O O O O Hf Hf La O La O O O La O O O O La O La O O La O O La La O O La O La La O O La", "tags": "111010101010111010011001010101100011111010010110000111001101001101000001211112221112221121212212111211121112221221221211222121111212212121212222111111111111111111111111111111", "positions_angstrom": [[5.963, 10.449, 10.992], [2.048, 10.479, 11.588], [3.659, 6.232, 12.804], [4.388, 4.452, 6.113], [2.672, 4.997, 10.767], [7.135, 4.186, 6.046], [2.569, 2.458, 12.255], [8.097, 5.47, 6.421], [4.508, 0.494, 11.523], [2.338, 1.19, 5.857], [6.418, 1.044, 9.854], [5.652, 2.505, 7.49], [5.765, 7.405, 9.674], [7.067, 6.426, 9.944], [7.275, 6.032, 14.977], [0.326, 8.301, 8.482], [6.386, 5.449, 13.749], [5.387, 7.601, 8.09], [7.51, 8.94, 7.024], [10.109, 9.148, 12.071], [10.03, 2.426, 11.188], [2.685, 3.723, 7.825], [7.8, 0.941, 7.614], [9.987, 3.402, 9.946], [9.202, 10.196, 5.468], [5.069, 1.933, 15.112], [0.176, 9.542, 5.8], [4.087, 5.445, 11.469], [9.549, 5.746, 5.72], [3.002, 1.21, 11.316], [0.879, 6.947, 11.584], [5.148, 8.707, 5.828], [6.307, 1.23, 8.262], [0.181, 9.492, 7.414], [1.159, 5.349, 11.279], [2.307, 3.664, 14.561], [9.599, 8.098, 9.589], [4.546, 6.678, 10.463], [7.432, 5.016, 9.157], [5.132, 10.328, 6.085], [5.046, 3.235, 14.138], [1.743, 5.409, 5.885], [5.978, 4.854, 8.326], [0.046, 4.92, 10.218], [0.517, 6.892, 7.692], [3.145, 1.827, 9.793], [1.475, 3.125, 13.278], [0.481, 6.482, 6.118], [0.49, 7.967, 5.332], [2.345, 2.781, 5.399], [3.814, 0.568, 5.54], [5.726, 8.909, 10.368], [1.381, 8.608, 9.722], [8.282, 3.75, 9.8], [2.765, 4.144, 6.255], [6.256, 7.944, 6.76], [7.012, 10.288, 12.172], [8.295, 7.2, 14.46], [8.501, 5.274, 7.996], [6.403, 1.061, 14.831], [6.557, 0.323, 5.422], [7.849, 10.387, 6.353], [6.132, 3.943, 13.116], [6.69, 9.504, 19.556], [1.267, 0.123, 5.228], [0.65, 2.748, 8.961], [5.297, 0.058, 7.71], [2.272, 2.344, 8.57], [1.971, 1.234, 7.441], [5.749, 4.013, 6.936], [7.004, 6.656, 6.141], [0.143, 8.266, 10.865], [9.657, 2.586, 24.921], [9.728, 3.743, 20.958], [6.76, 4.124, 21.678], [10.079, 5.785, 21.301], [9.792, 7.87, 21.507], [3.259, 4.335, 25.347], [1.816, 7.834, 23.826], [4.407, 6.083, 24.913], [1.0, 2.76, 21.063], [2.406, 4.413, 17.082], [0.331, 2.167, 13.899], [9.655, 6.086, 24.929], [5.657, 6.084, 23.328], [5.699, 0.833, 25.295], [2.799, 0.747, 19.77], [8.928, 8.151, 18.337], [8.507, 7.837, 25.356], [3.502, 1.56, 18.074], [8.51, 0.842, 25.355], [1.473, 0.797, 21.696], [8.508, 4.334, 25.351], [4.406, 9.581, 24.919], [0.606, 9.407, 21.24], [0.406, 9.579, 23.344], [1.543, 9.634, 19.49], [5.55, 0.754, 18.001], [4.356, 9.963, 19.316], [0.45, 4.337, 25.294], [6.017, 5.758, 18.991], [5.722, 2.369, 19.632], [1.63, 4.649, 21.712], [2.934, 9.582, 23.532], [4.565, 7.534, 20.8], [8.261, 6.203, 20.345], [1.174, 5.764, 17.88], [8.186, 2.587, 23.532], [0.45, 0.836, 25.294], [7.072, 7.836, 23.822], [0.948, 4.588, 12.693], [3.258, 7.834, 25.346], [9.658, 9.585, 24.931], [6.163, 5.98, 21.015], [8.185, 9.588, 23.544], [2.931, 6.084, 23.53], [8.319, 8.442, 20.203], [0.413, 2.585, 23.338], [4.375, 4.81, 21.027], [6.818, 0.781, 21.701], [0.405, 6.088, 23.342], [2.937, 2.583, 23.537], [5.7, 4.34, 25.294], [4.894, 2.728, 21.412], [3.259, 0.832, 25.35], [2.865, 6.293, 20.849], [4.178, 0.76, 21.444], [1.488, 10.078, 16.2], [0.845, 6.295, 19.91], [7.073, 0.837, 23.827], [0.846, 1.782, 19.353], [8.184, 6.087, 23.541], [5.698, 7.83, 25.29], [5.434, 9.625, 21.15], [7.07, 4.337, 23.822], [3.275, 9.437, 15.405], [4.406, 2.584, 24.926], [6.883, 7.945, 21.692], [5.66, 2.59, 23.343], [5.411, 2.482, 16.659], [0.449, 7.836, 25.304], [5.66, 9.58, 23.337], [1.821, 4.334, 23.821], [1.822, 0.833, 23.823], [9.042, 1.042, 12.533], [6.412, 6.832, 16.145], [4.279, 3.991, 18.407], [3.019, 2.777, 20.439], [10.069, 4.714, 18.046], [7.973, 4.768, 15.755], [6.726, 9.248, 14.576], [7.547, 1.218, 17.988], [3.481, 7.667, 16.35], [9.407, 10.192, 20.325], [7.446, 3.041, 13.042], [8.222, 5.94, 17.838], [1.936, 7.888, 21.756], [4.879, 7.791, 18.09], [5.2, 9.786, 16.68], [3.689, 1.073, 15.116], [8.1, 1.957, 20.183], [8.913, 10.256, 14.732], [2.119, 8.332, 14.066], [10.342, 8.464, 14.486], [-0.252, 10.264, 17.866], [3.122, 6.164, 18.879], [4.573, 9.134, 13.846], [1.725, 2.148, 16.246], [0.722, 6.747, 16.246], [8.227, 2.343, 15.749], [3.299, 8.6, 12.013], [10.056, 1.712, 16.788], [5.245, 4.328, 11.73], [2.671, 5.969, 14.882]]}, "run_times": ["melt and quench of 2 cells with the learned potential PET-MAD, 64 runs (174 atoms): 2,395 to 6,739 s each on 4 vCPUs (AMD EPYC, Intel Xeon).", "r²SCAN relaxation, 128 runs (174 atoms): 139 to 1,175 s each on 16 vCPUs (AMD EPYC, Intel Xeon).", "HSE06 single point, 4 runs (174 atoms): 492 to 1,382 s each on 16 vCPUs (AMD EPYC, Intel Xeon)."]}